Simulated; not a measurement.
{"property": "binding energies and charge levels of a defect pair", "host": "monoclinic HfO₂", "formula": "HfO2", "space_group": "P2_1/c", "defect": "C on a site of O next to In on a site of Hf", "symbol": "C_O–In_Hf", "method": "The defects' values and the gaps are calculated by DFT, and not measured. The main ones are the hybrid HSE06's, with PBE0's and r²SCAN's beside them where those were obtained. The program is the DFT code, a plane-wave PAW code, at 420 eV, with one mean-value k-point in each supercell. In every functional the cell is held at r²SCAN's lattice, and the host's sites and the distances between them are r²SCAN's. At each charge r²SCAN relaxed many starts in the small cell (sites, bonds made or broken, spins and random moves), and the best of those in the main cell. HSE06 then relaxed the best few at the charges that might be stable, with further starts where a carrier might settle on one atom. PBE0, whose gap is wider, relaxed HSE06's lowest states again. Charged cells have Kumagai and Oba's correction (Phys. Rev. B 89, 195205), by our own code, with the static permittivity. Band edges are the perfect crystal's in the same functional, a hybrid's from a coarse mesh plus r²SCAN's change to a fine one, and they aren't shifted to the measured gap. As a check of the size, r²SCAN's lowest structures were relaxed again in the large cell. There is no spin–orbit coupling, dispersion term or vibrational energy. Each run's spin is collinear and fixed. Open shells with no net spin were tried only on dangling bonds in a covalent crystal, or where some moments had turned over by themselves. Holes on separate anions were mostly tried only with parallel spins, so their net spin is undecided.", "known_error": "Against 60 measured levels of pairs, most of them in Si and none a deep one in an oxide, this method's HSE06 missed by 0.09 eV on average and by at most 0.42, so close levels or spins may be in the wrong order, and 14 of the 60 came out metastable or at or beyond a band's edge. Against 18 measured binding energies HSE06 missed by 0.21 eV on average and by at most 0.74, nearly always binding too strongly. Other functionals' values weren't checked against measurements. Levels in wide-gap oxides and nitrides are probably less sure, since they move with the share of exact exchange. The large cell moved about 95% of r²SCAN's levels and bindings by 0.09 eV or less, though it tends to move a layered host's further. Searching 61 defects again, with three times the random moves, found a lower state in HSE06 for 5 of them, by 0.2 to 0.5 eV, and at 7 of 183 stable charges.", "definitions": "The two parts are nearest neighbours of their kinds of site, and an interstitial lies beside its partner or on an atom beside it. A binding energy is the separate parts' energy less the pair's, so it's positive where they attract. At a fixed charge the parts share it in the cheapest way that their counted states allow, which may leave a hole (h⁺) or an electron (e⁻) to the crystal. At a given Fermi level each has its own stable charge, and electrons come and go at that level. A neutral defect is the lowest of its neutral state and its charged ones with their carriers given to the crystal, at the band's edge or self-trapped. Each charge has the lowest sites, shape and spin that were found for it, so a level may join states on unlike sites. Levels are thermodynamic. Stable charges, structures and unlabelled values are HSE06's. A level at or just beyond an edge is of a localised state, and may lie inside the real gap, above all where HSE06's is too narrow. Another functional's values are for the same charges, from its own valence band, and may lie outside its own gap. They're left out where no such state was obtained in it, or its lowest isn't counted. A state isn't counted if a carrier has over 30% of its weight spread on the far half of the atoms, so shallow, hydrogen-like levels are missing, and such a donor or acceptor shows as charged across the gap. Nor is one in which the host breaks down at an extreme charge, by joining its anions with more holes than the parts bring or by further atoms leaving their sites, though most that have a milder charge's shape do count, as do most pairs with v_O at +2. Such states weren't searched in full. A state's energy is its cell's less the perfect cell's, with its electrons exchanged at the valence band's top and no reservoir for its atoms. Its nearest atoms are in Å from its middle. An atom's moment is the spin in its share of the cell, which can be a neighbour's dangling bond's. A small v is a vacancy.", "notes_with_values_in_HSE06_unless_they_name_another_method": ["Some of these results are doubtful; see the notes after them."], "band_gap_eV": {"HSE06": 5.69, "PBE0": 6.45, "r2SCAN": 4.59}, "binding_energies": {"at_fixed_charge": [{"reaction": "C_O(+6) + In_Hf(-1) → C_O–In_Hf(+5)", "binding_eV": {"HSE06": 1.96, "PBE0": 1.97, "r2SCAN": 1.89, "r2SCAN_in_the_large_cell": 1.88}}, {"reaction": "C_O(+4) + In_Hf(-1) → C_O–In_Hf(+3)", "binding_eV": {"HSE06": 1.43, "PBE0": 1.43, "r2SCAN": 1.25, "r2SCAN_in_the_large_cell": 1.21}}, {"reaction": "C_O(+3) + In_Hf(-1) → C_O–In_Hf(+2)", "binding_eV": {"HSE06": 1.22, "PBE0": 1.22, "r2SCAN": 1.17, "r2SCAN_in_the_large_cell": 1.17}}, {"reaction": "C_O(+1) + In_Hf(-1) → C_O–In_Hf(0)", "binding_eV": {"HSE06": 0.72, "PBE0": 0.72, "r2SCAN": 0.66, "r2SCAN_in_the_large_cell": 0.67}}, {"reaction": "C_O(-2) + In_Hf(-1) → C_O–In_Hf(-3)", "binding_eV": {"HSE06": -0.19, "PBE0": -0.19, "r2SCAN": -0.23, "r2SCAN_in_the_large_cell": -0.24}}], "by_fermi_level_in_HSE06": [{"fermi_level": "the host's own trapped hole's", "reaction": "C_O(+6) + In_Hf(+1) + 2 e⁻ → C_O–In_Hf(+5)", "doubt": "Undecided, since in HSE06 it would move by -0.8 eV with the rearranged states that aren't counted.", "binding_eV": {"HSE06": 1.25}}, {"fermi_level": "mid-gap", "reaction": "C_O(+3) + In_Hf(-1) → C_O–In_Hf(+2)", "binding_eV": {"HSE06": 1.22}}, {"fermi_level": "the conduction band's bottom", "reaction": "C_O(-2) + In_Hf(-1) → C_O–In_Hf(-3)", "binding_eV": {"HSE06": -0.19}}], "between_neutral_defects_in_HSE06": {"binding_eV": {"HSE06": 3.23}, "with_their_carriers_in_the_crystal": []}, "further_apart_in_r2SCAN": {"charge": -3, "about": "Some pairings beyond nearest neighbours, on the nearest pair's kinds of site, each relaxed once at its spin, with no search. A negative energy means that it's bound more strongly.", "pairings": [{"sites_apart_Å": 3.84, "energy_above_the_nearest_pair_eV": {"r2SCAN": 0.09}}, {"sites_apart_Å": 4.02, "energy_above_the_nearest_pair_eV": {"r2SCAN": 0.17}}, {"sites_apart_Å": 4.24, "energy_above_the_nearest_pair_eV": {"r2SCAN": 0.1}}, {"sites_apart_Å": 4.36, "energy_above_the_nearest_pair_eV": {"r2SCAN": 0.08}}, {"sites_apart_Å": 4.45, "energy_above_the_nearest_pair_eV": {"r2SCAN": 0.13}}, {"sites_apart_Å": 4.49, "energy_above_the_nearest_pair_eV": {"r2SCAN": 0.23}}, {"sites_apart_Å": 4.6, "energy_above_the_nearest_pair_eV": {"r2SCAN": 0.1}}, {"sites_apart_Å": 4.92, "energy_above_the_nearest_pair_eV": {"r2SCAN": 0.08}}]}}, "stable_charges_in_HSE06": [5, 3, 2, 0, -3], "charge_transition_levels": [{"transition": "(+5/+3)", "above_valence_band_eV": {"HSE06": 2.33, "PBE0": 2.71, "r2SCAN": 1.58, "r2SCAN_in_the_large_cell": 1.6}, "below_conduction_band_in_HSE06_eV": 3.36}, {"transition": "(+3/+2)", "above_valence_band_eV": {"HSE06": 2.83, "PBE0": 3.21, "r2SCAN": 1.83, "r2SCAN_in_the_large_cell": 1.8}, "below_conduction_band_in_HSE06_eV": 2.85}, {"transition": "(+2/0)", "above_valence_band_eV": {"HSE06": 3.11, "PBE0": 3.5, "r2SCAN": 2.31, "r2SCAN_in_the_large_cell": 2.3}, "below_conduction_band_in_HSE06_eV": 2.57}, {"transition": "(0/-3)", "above_valence_band_eV": {"HSE06": 3.27, "PBE0": 3.66, "r2SCAN": 2.49, "r2SCAN_in_the_large_cell": 2.5}, "below_conduction_band_in_HSE06_eV": 2.41}], "levels_of_metastable_charges_between": [{"transition": "(+5/+4)", "above_valence_band_eV": {"HSE06": 2.95, "r2SCAN": 2.12}, "below_conduction_band_in_HSE06_eV": 2.74}, {"transition": "(+4/+3)", "above_valence_band_eV": {"HSE06": 1.71, "r2SCAN": 1.03}, "below_conduction_band_in_HSE06_eV": 3.98}, {"transition": "(+2/+1)", "above_valence_band_eV": {"HSE06": 3.14, "PBE0": 3.53, "r2SCAN": 2.26, "r2SCAN_in_the_large_cell": 2.24}, "below_conduction_band_in_HSE06_eV": 2.55}, {"transition": "(+1/0)", "above_valence_band_eV": {"HSE06": 3.09, "PBE0": 3.47, "r2SCAN": 2.36, "r2SCAN_in_the_large_cell": 2.36}, "below_conduction_band_in_HSE06_eV": 2.6}, {"transition": "(0/-1)", "above_valence_band_eV": {"HSE06": 3.41, "r2SCAN": 2.5}, "below_conduction_band_in_HSE06_eV": 2.27}, {"transition": "(-1/-2)", "above_valence_band_eV": {"HSE06": 3.15, "r2SCAN": 2.42}, "below_conduction_band_in_HSE06_eV": 2.53}, {"transition": "(-2/-3)", "above_valence_band_eV": {"HSE06": 3.25, "PBE0": 3.65, "r2SCAN": 2.54, "r2SCAN_in_the_large_cell": 2.55}, "below_conduction_band_in_HSE06_eV": 2.43}], "parts_alone": {"C_O": {"stable_charges_in_HSE06": [6, 4, 3, 1, -2], "charge_transition_levels": [{"transition": "(+6/+4)", "above_valence_band_eV": {"HSE06": 2.06, "PBE0": 2.44, "r2SCAN": 1.26, "r2SCAN_in_the_large_cell": 1.26}, "below_conduction_band_in_HSE06_eV": 3.62}, {"transition": "(+4/+3)", "above_valence_band_eV": {"HSE06": 2.62, "PBE0": 3.0, "r2SCAN": 1.74, "r2SCAN_in_the_large_cell": 1.76}, "below_conduction_band_in_HSE06_eV": 3.07}, {"transition": "(+3/+1)", "above_valence_band_eV": {"HSE06": 2.87, "PBE0": 3.25, "r2SCAN": 2.06, "r2SCAN_in_the_large_cell": 2.05}, "below_conduction_band_in_HSE06_eV": 2.82}, {"transition": "(+1/-2)", "above_valence_band_eV": {"HSE06": 2.97, "PBE0": 3.36, "r2SCAN": 2.19, "r2SCAN_in_the_large_cell": 2.2}, "below_conduction_band_in_HSE06_eV": 2.72}], "levels_of_metastable_charges_between": [{"transition": "(+6/+5)", "above_valence_band_eV": {"HSE06": 2.76, "r2SCAN": 1.94}, "below_conduction_band_in_HSE06_eV": 2.93}, {"transition": "(+5/+4)", "above_valence_band_eV": {"HSE06": 1.36, "r2SCAN": 0.58}, "below_conduction_band_in_HSE06_eV": 4.32}, {"transition": "(+3/+2)", "above_valence_band_eV": {"HSE06": 2.95, "PBE0": 3.33, "r2SCAN": 2.12, "r2SCAN_in_the_large_cell": 2.11}, "below_conduction_band_in_HSE06_eV": 2.74}, {"transition": "(+2/+1)", "above_valence_band_eV": {"HSE06": 2.79, "PBE0": 3.17, "r2SCAN": 1.99, "r2SCAN_in_the_large_cell": 1.99}, "below_conduction_band_in_HSE06_eV": 2.9}, {"transition": "(+1/0)", "above_valence_band_eV": {"HSE06": 3.08, "PBE0": 3.48, "r2SCAN": 2.31, "r2SCAN_in_the_large_cell": 2.32}, "below_conduction_band_in_HSE06_eV": 2.61}, {"transition": "(0/-1)", "above_valence_band_eV": {"HSE06": 2.87, "PBE0": 3.24, "r2SCAN": 1.99, "r2SCAN_in_the_large_cell": 2.0}, "below_conduction_band_in_HSE06_eV": 2.82}, {"transition": "(-1/-2)", "above_valence_band_eV": {"HSE06": 2.96, "PBE0": 3.36, "r2SCAN": 2.26, "r2SCAN_in_the_large_cell": 2.28}, "below_conduction_band_in_HSE06_eV": 2.73}]}, "In_Hf": {"stable_charges_in_HSE06": [1, 0, -1], "charge_transition_levels": [{"transition": "(+1/0)", "above_valence_band_eV": {"HSE06": 0.35, "PBE0": 0.73}, "below_conduction_band_in_HSE06_eV": 5.34}, {"transition": "(0/-1)", "above_valence_band_eV": {"HSE06": 0.57, "PBE0": 0.95, "r2SCAN": 0.09, "r2SCAN_in_the_large_cell": 0.07}, "below_conduction_band_in_HSE06_eV": 5.11}]}}, "states": [{"method": "HSE06", "charge": 5, "stable_for_fermi_levels_eV": [0.0, 2.33], "net_spin_μB": 0, "structure": "One O lies between the sites, with 1 C at 1.27 Å, 5 O at 2.18 to 2.74 Å and 3 Hf at 2.35 to 2.74 Å. One C lies between the sites, with 3 O at 1.27 to 1.28 Å and 2 Hf at 2.51 to 2.78 Å. One In lies 0.36 Å from a 7-fold site of Hf, with 6 O at 2.09 to 2.24 Å. A 3-fold site of O is empty, 2.03 Å from the O, 2.43 Å from the C and 2.32 Å from the In. A 3-fold site of O is empty, 1.03 Å from the O, 2.16 Å from the C and 3.98 Å from the In. The two empty sites are 2.79 Å apart.", "energy_eV": {"HSE06": 10434.728}, "of_which_Kumagai_Oba_correction_eV": 1.819, "nearest_atoms": ["O 0.56 -0.30 -0.63", "C 0.22 0.92 -0.74", "In -1.78 0.77 1.22", "O -0.02 1.68 0.24", "O 0.17 1.42 -1.92", "O -3.17 2.00 2.19", "O -2.61 -0.78 2.37", "O -0.66 1.48 2.85", "O -2.14 -0.66 -0.29", "O 2.25 -0.65 2.16", "Hf -1.17 -2.24 -1.51", "O -2.53 1.95 -0.53", "Hf 1.61 -1.97 0.65", "Hf 1.03 0.52 3.41", "Hf 2.28 0.38 -2.08", "O -0.23 -2.65 0.36", "O 3.02 -0.74 -0.42", "O 1.12 -0.38 -3.57", "O 2.58 1.83 -0.55", "O 0.22 -3.55 -2.20", "O -0.15 -1.05 3.93", "Hf -1.15 3.20 -1.55", "O -1.62 -0.72 -2.87", "O 2.54 -3.33 -0.53", "O 2.08 1.98 2.09"], "next_state_found": {"method": "HSE06", "higher_by_eV": {"HSE06": 0.07}, "net_spin_μB": 0, "structure": "One C lies between the sites, with 4 O at 1.37 to 1.41 Å, 1 In at 2.60 Å and 3 Hf at 2.68 to 2.84 Å. One In lies 0.31 Å from a 7-fold site of Hf, with 6 O at 2.07 to 2.25 Å and 1 C at 2.60 Å. A 3-fold site of O is empty, 2.58 Å from the C and 2.26 Å from the In. Those two atoms are 2.60 Å apart. Of the host's other atoms, these have drawn apart: Hf–O from 2.14 to 2.87 Å, O–Hf from 2.16 to 3.01 Å and Hf–O from 2.14 to 2.95 Å."}}, {"method": "HSE06", "charge": 4, "stable_for_fermi_levels_eV": null, "net_spin_μB": 1, "structure": "One C lies between the sites, with 3 O at 1.35 to 1.36 Å and 2 Hf at 2.56 to 2.64 Å. One In lies 0.30 Å from a 7-fold site of Hf, with 6 O at 2.11 to 2.25 Å and 1 C at 2.68 Å. A 3-fold site of O is empty, 2.56 Å from the C and 2.28 Å from the In. Those two atoms are 2.68 Å apart. Its largest moments, in μB, are 0.59 on C, 0.10 on O and 0.10 on O.", "energy_eV": {"HSE06": 10437.674}, "of_which_Kumagai_Oba_correction_eV": 1.048}, {"method": "HSE06", "charge": 3, "stable_for_fermi_levels_eV": [2.33, 2.83], "net_spin_μB": 0, "structure": "One C lies between the sites, with 3 O at 1.39 to 1.43 Å, 1 In at 2.15 Å and 2 Hf at 2.77 to 2.82 Å. One In lies between the sites, with 4 O at 2.02 to 2.34 Å and 1 C at 2.15 Å. A 7-fold site of Hf is empty, 1.15 Å from the C and 1.06 Å from the In. A 3-fold site of O is empty, 2.38 Å from the C and 1.78 Å from the In. The two empty sites are 2.05 Å apart. Those two atoms are 2.15 Å apart.", "energy_eV": {"HSE06": 10439.384}, "of_which_Kumagai_Oba_correction_eV": 0.497, "nearest_atoms": ["C 0.79 0.26 -0.98", "In -0.10 0.12 0.97", "O -0.03 0.72 -1.99", "O 1.44 -0.96 -1.26", "O 1.82 1.25 -0.93", "O -0.70 2.05 0.90", "O 1.31 -1.23 1.67", "O -1.42 -1.20 2.04", "O -3.19 -1.18 -0.94", "Hf -2.50 -2.44 0.65", "O 1.61 1.42 1.89", "Hf -2.01 -0.04 -2.21", "O -0.85 -1.64 -2.68", "O -0.65 -3.23 0.80", "Hf 3.27 -0.09 -2.16", "O -1.08 1.02 3.44", "Hf 0.97 2.58 -2.57", "O -2.91 1.44 -0.86"], "next_state_found": {"method": "HSE06", "higher_by_eV": {"HSE06": 0.19}, "net_spin_μB": 0, "structure": "One C lies between the sites, with 2 O at 1.30 to 1.31 Å and 3 Hf at 2.47 to 2.81 Å. One In lies on a 7-fold site of Hf, with 6 O at 2.05 to 2.29 Å. A 3-fold site of O is empty, 1.19 Å from the C and 2.28 Å from the In. Those two atoms are 2.76 Å apart. Of the host's other atoms, these have drawn apart: Hf–O from 2.14 to 3.12 Å."}}, {"method": "HSE06", "charge": 2, "stable_for_fermi_levels_eV": [2.83, 3.11], "net_spin_μB": 1, "structure": "One O lies between the sites, with 1 C at 1.37 Å, 1 Hf at 2.17 Å, 1 In at 2.26 Å and 4 O at 2.34 to 2.78 Å. One C lies between the sites, with 2 O at 1.37 to 1.41 Å and 2 Hf at 2.27 to 2.45 Å. One In lies on a 7-fold site of Hf, with 6 O at 2.06 to 2.26 Å. A 3-fold site of O is empty, 1.98 Å from the O, 1.07 Å from the C and 2.24 Å from the In. A 3-fold site of O is empty, 1.02 Å from the O, 2.36 Å from the C and 2.16 Å from the In. The two empty sites are 2.79 Å apart. Its largest moments, in μB, are 0.53 on C, 0.13 on O and 0.11 on Hf.", "energy_eV": {"HSE06": 10442.217}, "of_which_Kumagai_Oba_correction_eV": 0.159, "nearest_atoms": ["O 0.33 -0.66 -0.33", "C 0.40 -0.49 1.03", "In -0.92 1.19 -0.66", "O 0.59 -1.69 1.75", "O 0.91 2.07 -0.28", "O -1.58 2.58 -2.10", "Hf 1.69 1.51 1.57", "Hf 2.17 -1.59 -1.01", "O -1.98 2.66 0.59", "O -1.84 -0.03 -2.25", "O -2.40 -0.03 0.44", "Hf -1.55 -1.12 2.03", "Hf -0.49 -1.19 -3.35", "O 1.26 -2.09 -2.84", "O 2.82 -0.08 0.37", "O -0.54 -0.39 3.74", "O 1.00 -3.21 -0.45", "O 0.38 2.87 2.29", "O 0.70 0.39 -3.87", "O 2.29 0.05 3.00", "O -1.47 -2.65 -2.03", "O 3.10 -0.01 -2.23"], "next_state_found": {"method": "HSE06", "higher_by_eV": {"HSE06": 0.21}, "net_spin_μB": 1, "structure": "One C lies between the sites, with 2 O at 1.40 Å, 1 In at 2.13 Å and 2 Hf at 2.47 to 2.64 Å. One In lies 0.49 Å from a 7-fold site of Hf, with 6 O at 2.03 to 2.53 Å and 1 C at 2.13 Å. A 3-fold site of O is empty, 1.22 Å from the C and 2.38 Å from the In. Those two atoms are 2.13 Å apart. Its largest moments, in μB, are 0.46 on C, 0.16 on O and 0.14 on O."}}, {"method": "HSE06", "charge": 1, "stable_for_fermi_levels_eV": null, "net_spin_μB": 0, "structure": "One C lies between the sites, with 1 O at 1.31 Å, 1 In at 2.13 Å and 1 Hf at 2.31 Å. One In lies 0.30 Å from a 7-fold site of Hf, with 6 O at 2.03 to 2.62 Å and 1 C at 2.13 Å. A 3-fold site of O is empty, 1.01 Å from the C and 2.25 Å from the In. Those two atoms are 2.12 Å apart.", "energy_eV": {"HSE06": 10445.357}, "of_which_Kumagai_Oba_correction_eV": 0.006}, {"method": "HSE06", "charge": 0, "stable_for_fermi_levels_eV": [3.11, 3.27], "net_spin_μB": 1, "structure": "One C lies between the sites, with 1 O at 1.45 Å, 1 In at 2.10 Å and 1 Hf at 2.24 Å. One In lies on a 7-fold site of Hf, with 6 O at 2.04 to 2.50 Å and 1 C at 2.10 Å. A 3-fold site of O is empty, 1.02 Å from the C and 2.18 Å from the In. Those two atoms are 2.10 Å apart. Its largest moments, in μB, are 0.74 on C.", "energy_eV": {"HSE06": 10448.445}, "of_which_Kumagai_Oba_correction_eV": 0, "nearest_atoms": ["C 0.38 0.54 0.50", "In -0.79 -1.13 0.03", "O 0.33 0.11 1.88", "O -1.50 -2.49 -1.33", "Hf 2.19 1.69 -0.15", "O 1.01 -2.16 0.60", "O -1.88 -2.50 1.38", "Hf -0.41 1.29 -2.51", "O -1.92 0.19 -1.57", "O 1.34 2.23 -2.02", "O -2.37 0.23 1.26", "O 2.91 0.19 1.19", "O 0.81 -0.26 -3.06", "O 1.02 3.28 0.45", "Hf -1.21 1.28 2.77", "O -1.38 2.78 -1.23", "O 3.21 0.13 -1.42"], "next_state_found": {"method": "HSE06", "higher_by_eV": {"HSE06": 0.05}, "net_spin_μB": 1, "structure": "One C lies 0.97 Å from a 3-fold site of O, with 1 O at 1.45 Å and 2 Hf at 2.14 to 2.21 Å. One In lies on a 7-fold site of Hf, with 6 O at 2.08 to 2.34 Å. Those two atoms are 3.07 Å apart. Its largest moments, in μB, are 0.70 on C."}}, {"method": "HSE06", "charge": -1, "stable_for_fermi_levels_eV": null, "net_spin_μB": 2, "structure": "One C lies on a 3-fold site of O, with 1 In at 2.09 Å, 2 Hf at 2.20 to 2.33 Å and 3 O at 2.68 to 2.84 Å. One In lies on a 7-fold site of Hf, with 1 C at 2.09 Å and 6 O at 2.12 to 2.59 Å. Those two atoms are 2.09 Å apart. Its largest moments, in μB, are 1.55 on C.", "energy_eV": {"HSE06": 10451.858}, "of_which_Kumagai_Oba_correction_eV": 0.192}, {"method": "HSE06", "charge": -2, "stable_for_fermi_levels_eV": null, "net_spin_μB": 1, "structure": "One C lies on a 4-fold site of O, with 1 In at 2.12 Å, 3 Hf at 2.19 to 2.25 Å and 5 O at 2.52 to 2.83 Å. One In lies on a 7-fold site of Hf, with 1 C at 2.12 Å and 6 O at 2.12 to 2.58 Å. Those two atoms are 2.12 Å apart. Its largest moments, in μB, are 0.69 on C.", "energy_eV": {"HSE06": 10455.01}, "of_which_Kumagai_Oba_correction_eV": 0.56}, {"method": "HSE06", "charge": -3, "stable_for_fermi_levels_eV": [3.27, 5.69], "net_spin_μB": 0, "structure": "One C lies on a 4-fold site of O, with 1 In at 2.08 Å, 3 Hf at 2.11 to 2.15 Å and 2 O at 2.61 to 2.73 Å. One In lies on a 7-fold site of Hf, with 1 C at 2.08 Å and 6 O at 2.13 to 2.63 Å. Those two atoms are 2.08 Å apart.", "energy_eV": {"HSE06": 10458.263}, "of_which_Kumagai_Oba_correction_eV": 1.113, "nearest_atoms": ["C -0.36 -0.66 -0.72", "In 0.36 0.66 0.72", "Hf 0.67 -2.14 -1.82", "Hf -1.88 -1.75 0.28", "O 2.20 -0.35 1.07", "O 1.45 2.35 0.00", "Hf -1.45 0.34 -2.28", "O 1.07 1.41 2.68", "O -1.32 1.91 1.75", "O -0.90 -0.87 2.07", "O -2.78 -1.11 -1.60", "O -0.98 2.05 -1.08", "O 0.11 -0.78 -3.40", "O -0.85 -3.43 -0.88"], "next_state_found": {"method": "HSE06", "higher_by_eV": {"HSE06": 0.19}, "net_spin_μB": 0, "structure": "One C lies on a 4-fold site of O, with 3 Hf at 2.07 to 2.14 Å, 1 In at 2.12 Å and 2 O at 2.64 to 2.68 Å. One In lies on a 7-fold site of Hf, with 1 C at 2.12 Å and 6 O at 2.13 to 2.44 Å. Those two atoms are 2.12 Å apart."}}], "search": {"charges_tried": [-5, -4, -3, -2, -1, 0, 1, 2, 3, 4, 5, 6, 7], "r2SCAN_relaxations_in_the_small_cell": 856, "r2SCAN_relaxations_in_the_main_cell": 86, "HSE06_relaxations": 44}, "host_crystal": {"lattice": "relaxed in r²SCAN", "primitive_cell_Å": ["5.1140 0.0000 -0.0063", "0.0000 5.1815 0.0000", "-0.8642 0.0000 5.2243"], "atoms_Å": ["Hf 0.8923 0.2168 1.5230", "Hf 3.3574 4.9648 3.6950", "Hf 3.7896 2.8075 1.0828", "Hf 0.4602 2.3740 4.1351", "O -0.1845 3.8465 2.7241", "O 4.4343 1.3350 2.4938", "O 4.0022 1.2557 5.1060", "O 0.2476 3.9258 0.1120", "O 1.6318 0.8613 3.4243", "O 2.6180 4.3202 1.7937", "O 2.1859 3.4521 4.4058", "O 2.0639 1.7294 0.8121"], "static_permittivity_in_r2SCAN_xx_yy_zz": [19.8, 18.3, 15.0], "supercells": {"small": {"atoms": 96, "nearest_image_Å": 10.6}, "main": {"atoms": 144, "nearest_image_Å": 12.4, "matrix": [[-1, 2, -1], [1, 2, 1], [2, -1, -1]], "k_point": [0.23, -0.23, -0.208]}, "large": {"atoms": 288, "nearest_image_Å": 15.9}}}, "notes_on_the_results": {"notes_with_values_in_HSE06_unless_they_name_another_method": ["C_O–In_Hf(+5) has more of the host's atoms off their sites than at -3, so its further carriers may be held by the rearranged host as much as by the defect.", "C_O–In_Hf(+2) has more of the host's atoms off their sites than at -3, so its further carriers may be held by the rearranged host as much as by the defect.", "C_O(+6) has more of the host's atoms off their sites than at -2, so its further carriers may be held by the rearranged host as much as by the defect.", "C_O(+6) has a charge correction of 3.3 eV, so its energy is less sure.", "C_O(+6) fits a point charge poorly, so its correction may be off by 0.2 eV, by a rough estimate.", "In_Hf(+1) has a state in which atoms of the host have joined or left their sites to take the further holes, which isn't counted. It would lie under the less positive charges for a Fermi level below 0.79 eV. The state that is given lies 0.66 eV above it.", "In_Hf(+2) has a state in which atoms of the host have joined or left their sites to take the further holes, which isn't counted. It would lie under the less positive charges for a Fermi level below 0.59 eV.", "In HSE06 the host traps a hole by itself, 0.10 eV from the band's edge, so a further one that a defect holds no more than 0.05 eV deeper isn't counted."]}, "run_times": ["search of many r²SCAN relaxations, four at a time, in the small cell, 16 runs (96 atoms): 1,884 to 5,231 s each on 16 vCPUs (AMD EPYC, Intel Xeon).", "r²SCAN relaxation, in the main cell, 95 runs: 79 to 490 s each on 8 vCPUs (AMD EPYC, Intel Xeon).", "HSE06 band edges, in the primitive cell (12 atoms): 17 s on 32 vCPUs (AMD EPYC).", "r²SCAN band edges, in the primitive cell, 2 runs (12 atoms): 8 to 42 s each on 32 vCPUs (AMD EPYC).", "HSE06 relaxation, in the main cell, 45 runs: 7 to 29 s each on one H100.", "r²SCAN relaxation, in the large cell: 94 s on 32 vCPUs (AMD EPYC).", "r²SCAN relaxation, in the large cell, 7 runs: 7 to 15 s each on one H100.", "PBE0 relaxation, in the main cell, 8 runs: 6 to 13 s each on one H100.", "PBE0 band edges, in the primitive cell (12 atoms): 15 s on 32 vCPUs (AMD EPYC)."]}